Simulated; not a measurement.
{"formula": "MnGaAl", "space_group": "P4_2/mmc", "property": "surface energy and work function", "of": {"face": "(1 0 1)", "terminations": ["Mn, with 2 Al at 0.83 Å beneath it as cut", "2 Ga, with Mn at 0.83 Å beneath it as cut"]}, "method": {"name": "r²SCAN on a slab", "program": "dft", "known_error": "In our r²SCAN tests on four faces of Fe and Ni, work functions were 0.25 to 1.0 eV too low, and Fe's mean surface energy matched measurement; other magnets' are untested."}, "notes": ["The slab was started in the crystal's magnetic order, and no other was tried at the face.", "The surface stress is rough: in our test on one face of a metal, it went from 0.8 to 1.9 N/m with the mesh and the thickness.", "The moments are sizes, for each element's outermost atoms, however deep those lie. Each is within a sphere whose radius is about 0.4 of its atom's shortest bond, so a change in that bond at the face changes the value by that alone.", "The cut breaks 20.5 Ga–Al (2.64 to 3.04 Å), 13.6 Mn–Ga (2.52 Å), 6.8 Mn–Al (2.52 Å) and 3.4 Mn–Mn (2.64 Å) bonds per nm², for the two new faces together.", "The slab's two sides differ, so its energy and stress are their means, and any pair of numbers is in the order of the terminations.", "The slab is bare and stoichiometric. A learned potential (PET-OMat) chose its cut and starting positions, from which r²SCAN relaxed it, with its middle held. A reconstruction may have been missed, and no other thickness was tried.", "The remaining notes are on the crystal's structure and ground state.", "r²SCAN can give a metal moments that are too large, or that the real one lacks, and can choose the wrong order."], "structure": {"cell": {"a": 4.305, "c": 5.275}, "sites": [["Mn", "2e", 0, 0, 0.25], ["Ga", "2c", 0, 0.5, 0], ["Al", "2d", 0, 0.5, 0.5]], "relaxed_in": "r²SCAN", "starting_structure": "a calculated one from the Alexandria database", "slab": {"atoms": 48, "thickness_A": 13.3, "surface_cell": {"a": 8.06, "b": 8.06, "gamma": 64.6}}}, "values": {"mean_surface_energy_J_per_m2": 1.7, "work_function_eV": [4.19, 4.57], "mean_tensile_surface_stress_averaged_over_directions_N_per_m": -0.1, "outer_atoms_move_out_from_slab_middle_A": [{"Mn": 0.15}, {"Ga": {"least": -0.63, "greatest": -0.01}}], "moment_within_spheres_of_topmost_atoms_μB": [{"Mn": 4.13}, {"Mn": 3.09}], "their_moment_within_spheres_in_the_crystal_μB": [{"Mn": 2.42}, {"Mn": 2.42}]}, "ground_state": {"method": "r²SCAN", "program": "dft", "energy_above_hull_meV_per_atom": 61, "magnetic_order": "antiferromagnetic"}, "notes_on_the_results": {"notes": ["Another cut of this face gives 1.59 J/m², as the mean of its two sides.", "Another cut of this face gives 1.69 J/m²."]}, "run_times": {"this_property": ["The learned potential PET-OMat, first guess at the structure, which DFT may not use (12 atoms): 10 s on 4 vCPUs (AMD EPYC).", "The learned potential PET-OMat, screening and relaxations of candidate slabs, 3 runs (at most 96 atoms): from 36 s (1 face) to 2.9 min (13 faces) on 16 vCPUs, summing to 5.0 min.", "r²SCAN relaxation in a fixed cell, 7 runs (spin-polarised, cell with vacuum): from 61 s (24 atoms, 36 k-points, 5 steps) to 44 min (96 atoms, 15 k-points, 14 steps) on 16 vCPUs (Intel Xeon), summing to 57 min.", "r²SCAN single point, 11 runs (spin-polarised): from 19 s (24 atoms, 81 k-points, cell with vacuum) to 17 min (96 atoms, 28 k-points, cell with vacuum) on 16 vCPUs, summing to 29 min.", "Together these used 24 vCPU-hours.", "These runs were for 7 cuts of its faces together."]}}